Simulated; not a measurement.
{"formula": "AuScSnS3", "space_group": "Pnma", "property": "elastic stiffness", "method": {"name": "r²SCAN, from the stresses under strains of about 1% with the atoms relaxed, at 0 K", "program": "dft", "known_error": "In our tests of r²SCAN on semiconductors and insulators without moments, the bulk modulus was typically 6% from the measured one (167 crystals), and the shear modulus 4%, mostly too high (57). The strained cells have tetrahedra with Blöchl's correction."}, "notes": ["The constants are the independent ones, in Voigt's notation, with x along a and y in the plane of a and b.", "The first three moduli are a polycrystal's, as Hill's means of Reuss's and Voigt's bounds, and they give the sound speeds and the Debye temperature. The hydrostatic bulk modulus is a single crystal's, in the limit of zero pressure. The minimum conductivity is Cahill's estimate of what vibrations alone would carry in the same solid fully disordered, at high temperature, and isn't the crystal's.", "An elastically stable crystal can still have unstable vibrations.", "The values leave out spin–orbit coupling."], "caution": "The crystal's structure or ground state is in some doubt; see the notes after the results.", "values": {"bulk_modulus_GPa": 53.3, "shear_modulus_GPa": 28.1, "young_modulus_GPa": 71.7, "poisson_ratio": 0.28, "elastically_stable": true, "elastic_constants_GPa": {"C11": 71.9, "C12": 35.3, "C13": 30.1, "C22": 88.0, "C23": 28.9, "C33": 146, "C44": 20.8, "C55": 21.5, "C66": 36.5}, "density_g_per_cm3": 5.66, "hydrostatic_bulk_modulus_GPa": 51.7, "bulk_modulus_bounds_GPa": [51.7, 54.9], "shear_modulus_bounds_GPa": [26.4, 29.8], "universal_anisotropy_index": 0.72, "bulk_over_shear_modulus": 1.9, "young_moduli_along_x_y_z_GPa": [55.2, 69.2, 130], "linear_compressibilities_along_x_y_z_per_TPa": [9.19, 6.47, 3.68], "longitudinal_sound_speed_km_per_s": 4.0, "transverse_sound_speed_km_per_s": 2.23, "mean_sound_speed_km_per_s": 2.48, "debye_temperature_K": 262, "minimum_lattice_thermal_conductivity_W_per_m_K": 0.59}, "structure": {"cell": {"a": 9.774, "b": 3.814, "c": 14.372}, "sites": [["Au", "4c", 0.1848, 0.25, 0.145], ["Sc", "4c", 0.1549, 0.25, 0.4577], ["Sn", "4c", 0.0329, 0.25, 0.7997], ["S", "4c", 0.0055, 0.25, 0.606], ["S", "4c", 0.1716, 0.25, 0.9852], ["S", "4c", 0.2785, 0.25, 0.2929]], "relaxed_in": "r²SCAN", "starting_structure": "a calculated one from the Open Quantum Materials Database"}, "ground_state": {"method": "r²SCAN", "program": "dft", "energy_above_hull_meV_per_atom": 31, "magnetic_order": "none"}, "notes_on_the_results": {"notes": ["The remaining notes are on the crystal's structure and ground state.", "In r²SCAN, a gap as narrow as this crystal's is often half the real one, or less."]}, "run_times": {"this_property": ["r²SCAN relaxation in a fixed cell for the elastic constants, 7 runs (24 atoms, 630 k-points): from 66 s (3 steps) to 4.2 min (6 steps) on 16 vCPUs, summing to 18 min.", "r²SCAN single point for the elastic constants (24 atoms, 630 k-points): 56 s on 16 vCPUs (Intel Xeon).", "Together these used 5.1 vCPU-hours."]}}